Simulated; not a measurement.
{"formula": "C10H22Br2N2", "space_group": "C2/c", "property": "orbital make-up of the electronic states", "method": {"name": "r²SCAN+rVV10, with Löwdin's projections of the states", "program": "our DFT code", "known_error": "In our tests on 61 crystals, our DFT code and VASP agreed within 0.05 eV on a centre and 1 point on a share nine times in ten, but another choice of orbitals often changes a share by 10 to 60% of itself, and typically moves a centre by 0.1 eV, or by 0.3 for an early metal's d and 0.7 for a metal's p."}, "notes": ["Our DFT code projects the states on free atoms' orbitals, made orthogonal by Löwdin's method, and our own script averages over energy, so counts and shares are approximate.", "A shell's centre is the mean energy of the middle 80% of its filled states, over all its element's atoms, and its marks are the means around their 10% and 90% points. Its count includes its share of the bonds, so a formally empty shell has one too.", "Energies are from the valence-band top, and states are counted down to −12 eV. A shell may have gaps between its marks, so its centre is a mean and needn't be a level. Weight in a distant band can pull a mark far out, and the centre too.", "The shares of the highest filled and the lowest empty state are means over any states that are degenerate with them. Those within 0.3 eV can differ, since a flatter band nearby can outweigh that state.", "These states are calculated without spin–orbit coupling, which would split Br 4p.", "The remaining notes are on the crystal's structure and ground state.", "In a crystal of molecules, the gap in r²SCAN+rVV10 was typically 35 to 45% narrower than by G₀W₀ in our tests."], "caution": "Some of these results are doubtful; see the notes after them.", "values": {"filled_shells": {"C 2p": {"electrons_per_atom": 3.0, "centre_eV": -4.81, "lower_mark_eV": -8.9, "upper_mark_eV": -2.4}, "H 1s": {"electrons_per_atom": 0.7, "centre_eV": -5.25, "lower_mark_eV": -10.0, "upper_mark_eV": -2.4}, "N 2p": {"electrons_per_atom": 3.6, "centre_eV": -7.53, "lower_mark_eV": -10.5, "upper_mark_eV": -3.5}, "Br 4p": {"electrons_per_atom": 5.7, "centre_eV": -0.43, "lower_mark_eV": -1.1, "upper_mark_eV": -0.1}}, "shares_within_0.3_eV_of_the_valence_band_top_percent": {"Br 4p": 93, "C 2p": 4, "H 1s": 1, "N 2p": 1, "the rest": 1}, "shares_within_0.3_eV_of_the_conduction_band_bottom_percent": {"H 1s": 45, "C 2p": 11, "Br 4p": 1, "N 2p": 1, "the rest": 42}, "shares_of_the_highest_filled_state_percent": {"Br 4p": 92, "C 2p": 4, "N 2p": 2, "H 1s": 1, "the rest": 1}, "shares_of_the_lowest_empty_state_percent": {"H 1s": 47, "C 2p": 11, "the rest": 41}}, "structure": {"cell": {"a": 11.428, "b": 10.609, "c": 11.473, "beta": 108.9}, "sites": [["C", "8f", 0.0114, 0.2286, 0.3196], ["C", "8f", 0.0362, 0.301, 0.953], ["C", "8f", 0.0658, 0.3487, 0.3883], ["C", "8f", 0.0852, 0.3338, 0.5256], ["C", "8f", 0.0941, 0.1849, 0.0256], ["H", "8f", 0.0022, 0.427, 0.3507], ["H", "8f", 0.0213, 0.2809, 0.8559], ["H", "8f", 0.0356, 0.1022, 0.9933], ["H", "8f", 0.0709, 0.1477, 0.3593], ["H", "8f", 0.101, 0.38, 0.9806], ["H", "8f", 0.125, 0.4198, 0.5751], ["H", "8f", 0.1519, 0.258, 0.5636], ["H", "8f", 0.1527, 0.3711, 0.3719], ["H", "8f", 0.1458, 0.1178, 0.2046], ["H", "8f", 0.1719, 0.2744, 0.1937], ["H", "8f", 0.1855, 0.1641, 0.0201], ["N", "8f", 0.1086, 0.2014, 0.1592], ["Br", "8f", 0.1843, 0.0764, 0.7671]], "relaxed_in": "r²SCAN+rVV10", "starting_structure": "a measured one from the Crystallography Open Database"}, "ground_state": {"method": "r²SCAN+rVV10", "program": "our DFT code", "energy_above_hull_meV_per_atom": 85, "magnetic_order": "none"}, "notes_on_the_results": {"notes": ["What a shell has below the lowest energy that is counted, as in the 2s bands of N, O and F, is left out, so its count can be short. That limit may run through a band here, so the marks and centres of H 1s and N 2p may depend on it.", "The rest of the states lies in shells that aren't named, such as most elements' outer s, or in no orbital, as between the atoms. At the conduction-band bottom it is so large that the named shells are a poor description.", "The remaining notes are on the crystal's structure and ground state.", "Its volume ends 6% smaller than in the measured structure from which it began. The calculation leaves out thermal and zero-point expansion."]}, "run_times": {"this_property": ["Our DFT code, r²SCAN+rVV10 single point with density of states (72 atoms, 48 k-points, 320-point k-mesh for the density of states): 90 s on 16 vCPUs (AMD EPYC)."]}}